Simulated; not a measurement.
{"formula": "Sc6Co2Al", "space_group": "Immm", "property": "altermagnetism and spin splitting", "method": {"name": "r²SCAN", "program": "dft", "known_error": "Its classing of a given order agreed with a second analysis for all 137 antiferromagnets in our tests, so it is as sure as the calculated order and structure."}, "notes": ["The remaining notes are on the crystal's structure and ground state.", "r²SCAN puts the magnetic metals Cr, Fe and Co too low in energy beside many of their compounds, so one that has been made can seem unstable, most of all where that element is among its competing phases."], "caution": "The crystal's structure or ground state is in some doubt; see the notes after the results.", "values": {"is_altermagnet": false, "largest_spin_moment_within_a_sphere_μB": 0.33}, "structure": {"cell": {"a": 8.671, "b": 8.832, "c": 9.206}, "sites": [["Sc", "8l", 0, 0.2968, 0.2386], ["Sc", "8m", 0.1926, 0, 0.1758], ["Sc", "8n", 0.2824, 0.3148, 0], ["Co", "4g", 0, 0.1635, 0], ["Co", "4i", 0, 0, 0.3805], ["Al", "2b", 0, 0.5, 0.5], ["Al", "2d", 0.5, 0, 0.5]], "relaxed_in": "r²SCAN", "starting_structure": "a calculated one from the Alexandria database"}, "ground_state": {"method": "r²SCAN", "program": "dft", "energy_above_hull_meV_per_atom": 13, "magnetic_order": "antiferromagnetic", "kind_of_order_is_decided_in_this_method": false}, "notes_on_the_results": {"notes": ["In the calculated order, spins are parallel out to 3.79 Å, and opposed in all of the Co1–Co2 pairs at 5.37 Å and in none at 5.88 Å. An element's sites are numbered as they come in the structure. The real crystal's pattern can be another.", "It isn't an altermagnet, since a translation takes one spin's atoms to the other's, which makes the two spins' bands the same at every k-point. None of the orders that were searched is one.", "The remaining notes are on the crystal's structure and ground state.", "The magnetic order is undecided, since the lowest states are too close to rank with confidence. DFT often gives a metal weak moments that the real one lacks, so this one's may not be real."]}}